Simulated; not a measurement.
{"subject": "Diffusion of one B adatom on Al(100)", "series": ["Adatoms on Al(100), in which the adatom changes", "B adatoms on metals' fcc (100) faces, in which the substrate's metal changes"], "substrate": "The cell has Al₈₀ and one adatom, in 11.28 × 11.28 Å at 90°, and is 23.5 Å high. It was cut from the fcc crystal (a = 3.990 Å in r²SCAN+rVV10), with close-packed rows along x, and its lowest 32 atoms are held. The clean slab was relaxed in each semilocal method, also from one random shake, which found nothing lower by over 0.02 eV. No other reconstruction was tried, whatever the real face does.", "method": {"r²SCAN+rVV10": "Plane-wave PAW in the DFT code, with a cutoff of 450 eV (the middle of a smooth one), 3 × 3 k-points centred on Γ, Gaussian smearing of 0.15 eV extrapolated to zero, and a dipole correction. Sites and saddles were run without spin, unless a test of each found a lower magnetic state. Each site and saddle is converged to 0.03 eV/Å on DFT's own forces, and each saddle's DFT curvature along its path is negative or nearly zero, unless a doubt says otherwise. Forces had an SCF tolerance of 1e-6 eV an atom, which is looser than the default. Each energy had the default, and the program's search for lower electronic states.", "PBEsol": "Converged in the same way at its own lattice constant (+0.6%), with a cutoff of 420 eV. r²SCAN+rVV10's points didn't give its barriers, so it had a search of its own, from those paths.", "RPBE": "Converged in the same way at its own lattice constant (+1.9%), with a cutoff of 420 eV. r²SCAN+rVV10's points didn't give its barriers, so it had a search of its own, from those paths.", "search": "The learned potential PET-MAD-S v1.6.0, corrected to this case's 17 r²SCAN+rVV10 points, proposed the structures. From 4 unlike places it found 1 site and traced 1 path between sites. Exchange with the surface's atoms isn't covered. Every energy here is DFT's, but which sites a saddle joins, and the stability of each point in other directions, rest on that corrected potential.", "left_out": "The energies have no zero-point or thermal part, and no spin–orbit coupling. The cell is neutral, and the surface has no defects but those named."}, "known_errors": ["Against 87 measured barriers on flat faces, mostly of metals, r²SCAN+rVV10's median error is 26% (0.08 eV), more often too high than too low, which misses our mark of 20%. Between cases that share an adatom or a substrate and differ by over 0.1 eV, it has the right order in 169 of 186 pairs, with a mean error of 47% of the mean difference. The measurements have errors too, and those of different laboratories sometimes differ severalfold. On the 67 that all three have, the median errors are 25% in r²SCAN+rVV10, 26% in PBEsol and 19% in RPBE.", "Against 26 measured adsorption energies of metal atoms, nearly all on metals, r²SCAN+rVV10's median error is 26% (0.53 eV; always guessing the measured median gives 15%), and it binds too strongly in 21. That misses our mark of 10%.", "A harder search from other starts, begun on another potential, was made for 24 random cases of this sort. It changed none of 31 barriers by over 0.03 eV, and 2 more had a value in only one of the searches. Rearranged structures are only met by chance, and it met one over 0.1 eV below the usual search's lowest in 1 of those cases. In one its lowest site was 1.6 eV (20%) higher.", "In 15 random cases on flat metals, two more layers with a finer k-mesh and more vacuum changed barriers by a mean of 0.01 eV (2% of their mean size) and at most 0.03 eV, and adsorption energies by a mean of 0.04 eV (1% or less of their mean size) and at most 0.14 eV. In 1 case the larger cell gave no barrier. In one more the two cells' lowest sites were unlike structures, 2.8 eV apart.", "In 11 random cases on flat metals, a wider cell changed barriers by a mean of 0.01 eV (3% of their mean size) and at most 0.07 eV, and adsorption energies by a mean of 0.04 eV (1% of their mean size) and at most 0.11 eV. In one more the two cells' lowest sites were unlike structures, 1.1 eV apart."], "meanings": "An adsorption energy is from the clean slab and the free atom, and is negative where the atom binds. A barrier for hopping is the highest saddle on the lowest route that was found from the adatom's lowest site to a copy of it, less that site's energy. A structure counts as rearranged, and not as a site, if an atom of the slab has left its place, or if the adatom lies over 2 Å below where it would touch the slab from above (by covalent radii).", "energies_eV": {"adsorption energy": {"r²SCAN+rVV10": -5.85, "PBEsol": -6.223, "RPBE": -5.486}}, "not_found": ["r²SCAN+rVV10 has no barrier for hopping in the easiest direction, as it didn't converge on a saddle at the top of the path.", "PBEsol has no barrier for hopping in the easiest direction, as it didn't converge on a saddle at the top of the path.", "RPBE has no barrier for hopping in the easiest direction, as it didn't converge on a saddle at the top of the path.", "The adsorption energy in the rearranged structure isn't given in r²SCAN+rVV10, as a structure that it uses has a whole endless row of the surface slid along, which only so small a cell allows."], "agreement_between_methods": ["The adsorption energy spans 0.737 eV among these 3 methods, or 13% of their mean size.", "They agree on the sign of each energy that more than one of them gives."], "sites_and_saddles_in_r²SCAN+rVV10": {"lowest site": {"place": "a fourfold hollow", "nearest_neighbours_A": "4 Al at 2.13, 1 Al at 2.27", "height_over_the_clean_slab's_outermost_atom_A": 0.22, "most_displaced_atom_of_the_slab": "Al, by 0.13 Å", "adatom's_Hirshfeld_moment_muB": 0.0, "change_in_the_work_function_eV": -0.04, "atoms_around_the_adatom_A": "B 0.00 0.00 0.00; Al 1.50 1.50 -0.19; Al -1.50 1.50 -0.19; Al -1.50 -1.50 -0.19; Al 1.50 -1.50 -0.19; Al 0.00 0.00 -2.27; Al -2.87 0.00 -2.28; Al 0.00 2.87 -2.28; Al 0.00 -2.87 -2.28; Al 2.87 0.00 -2.28"}, "rearranged structure": {"energy_over_the_lowest_site_eV": 0.0, "nearest_neighbours_A": "4 Al at 2.13, 1 Al at 2.27", "height_over_the_clean_slab's_outermost_atom_A": 0.22, "most_displaced_atom_of_the_slab": "Al, by 2.91 Å, with its neighbours 1 B at 2.13, 2 Al at 2.74, 1 Al at 2.82, 2 Al at 2.92, 1 Al at 2.97, 2 Al at 3.00 Å", "adatom's_Hirshfeld_moment_muB": 0.0, "change_in_the_work_function_eV": -0.04, "atoms_around_the_adatom_A": "B 0.00 0.00 0.00; Al -1.50 1.50 -0.19; Al 1.50 1.50 -0.19; Al 1.50 -1.50 -0.19; Al -1.50 -1.50 -0.19; Al 0.00 0.00 -2.27; Al 2.87 0.00 -2.28; Al 0.00 2.87 -2.28; Al -2.87 0.00 -2.28; Al 0.00 -2.87 -2.28"}}, "in_the_other_searches": {"PBEsol": {"lowest site": {"place": "a fourfold hollow", "nearest_neighbours_A": "4 Al at 2.14, 1 Al at 2.23", "size_of_the_adatom's_moment_muB": 0.0}}, "RPBE": {"lowest site": {"place": "a fourfold hollow", "nearest_neighbours_A": "3 Al at 2.16, 1 Al at 2.17, 1 Al at 2.27", "size_of_the_adatom's_moment_muB": 0.0}}}, "clean_surface": {"work_function_eV": {"r²SCAN+rVV10": 4.42, "PBEsol": 4.35, "RPBE": 4.24}}, "free_atom": {"moment_muB": {"r²SCAN+rVV10": 1.0, "PBEsol": 1.0, "RPBE": 1.0}}, "run_times": ["r²SCAN+rVV10 relaxation of a bulk metal in the DFT code (1 atoms): 7 s on 8 vCPUs (AMD EPYC).", "r²SCAN+rVV10 relaxation of a clean slab (80 atoms): 103 s on 16 vCPUs (AMD EPYC).", "search for sites and paths on the learned potential PET-MAD-S v1.6.0 (81 atoms): 117 s on 8 vCPUs (Intel Xeon).", "r²SCAN+rVV10 single points that steer the search in the DFT code (81 atoms): 12 s on one H100.", "search for sites and paths on the learned potential PET-MAD-S v1.6.0, corrected to the DFT points so far, 11 runs (81 atoms): 83 to 453 s each on 8 vCPUs (AMD EPYC, Intel Xeon).", "r²SCAN+rVV10 points that settle a minimum, and its search for lower states, in the DFT code, 2 runs (81 atoms): 22 to 26 s each on one H100.", "r²SCAN+rVV10 points that settle a saddle, and its search for lower states, in the DFT code, 2 runs (81 atoms): 30 to 39 s each on one H100.", "r²SCAN+rVV10 single point of a clean slab, with the search for lower states, in the DFT code (80 atoms): 111 s on 16 vCPUs (AMD EPYC).", "r²SCAN+rVV10 states of a free atom in the DFT code (1 atoms): 117 s on 8 vCPUs (AMD EPYC).", "PBEsol relaxation of a bulk metal in the DFT code (1 atoms): 5 s on 8 vCPUs (AMD EPYC).", "PBEsol relaxation of a clean slab, 2 runs (80 atoms): 9 to 56 s each on 16 vCPUs (AMD EPYC).", "PBEsol single point of a clean slab, with the search for lower states, in the DFT code (80 atoms): 77 s on 16 vCPUs (AMD EPYC).", "PBEsol states of a free atom in the DFT code (1 atoms): 43 s on 8 vCPUs (AMD EPYC).", "PBEsol points that settle a minimum, and its search for lower states, in the DFT code, 2 runs (81 atoms): 22 s each on one H100.", "PBEsol single points that steer the search in the DFT code (81 atoms): 12 s on one H100.", "PBEsol points that settle a saddle, and its search for lower states, in the DFT code, 2 runs (81 atoms): 30 to 47 s each on one H100.", "RPBE relaxation of a bulk metal in the DFT code (1 atoms): 6 s on 8 vCPUs (AMD EPYC).", "RPBE relaxation of a clean slab, 2 runs (80 atoms): 12 to 65 s each on 16 vCPUs (AMD EPYC).", "RPBE single point of a clean slab, with the search for lower states, in the DFT code (80 atoms): 87 s on 16 vCPUs (AMD EPYC).", "RPBE states of a free atom in the DFT code (1 atoms): 189 s on 8 vCPUs (Intel Xeon).", "RPBE points that settle a minimum, and its search for lower states, in the DFT code (81 atoms): 24 s on one H100.", "RPBE single points that steer the search in the DFT code (81 atoms): 10 s on one H100.", "RPBE points that settle a saddle, and its search for lower states, in the DFT code, 2 runs (81 atoms): 40 to 48 s each on one H100."]}